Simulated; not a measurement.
{"formula": "Mg3PtSn", "space_group": "C2/m", "property": "Bader charges", "method": {"name": "r²SCAN, with Bader's analysis of the density", "program": "our DFT code", "known_error": "In our tests on over 100 crystals, our DFT code's and VASP's mean charges of an element differed by 0.01 e in the median, and by about 0.3 e at most, in perchlorates, where our DFT code's match a calculation with all the electrons."}, "notes": ["A Bader charge is not an oxidation state: in a salt it's usually smaller, and in an alloy it also counts how the atoms share the space.", "Our own script averages the atoms' charges, and gives any maximum of the density on a bond between two like atoms of a non-metal or metalloid to those atoms.", "Electrons between the atoms, as in an electride, count as an atom's unless the density has a maximum there.", "The values leave out spin–orbit coupling."], "values": {"mean_charges_e": {"Mg": 1.51, "Pt": -2.9, "Sn": -1.64}, "mean_basin_volumes_Å3": {"Mg": 7.2, "Pt": 39.4, "Sn": 42.7}}, "structure": {"cell": {"a": 10.339, "b": 4.492, "c": 8.946, "beta": 90.99}, "sites": [["Mg", "4i", 0.1042, 0, 0.1363], ["Mg", "4i", 0.1167, 0, 0.6112], ["Mg", "4i", 0.3921, 0, 0.1342], ["Pt", "4i", 0.2414, 0, 0.8808], ["Sn", "4i", 0.3983, 0, 0.631]], "relaxed_in": "r²SCAN", "starting_structure": "a calculated one from the Alexandria database"}, "ground_state": {"method": "r²SCAN", "program": "our DFT code", "energy_above_hull_meV_per_atom": 81, "magnetic_order": "none"}, "run_times": {"this_property": ["Our DFT code, r²SCAN single point with Bader charges (10 atoms, 432 k-points): 13 s on 16 vCPUs (AMD EPYC)."]}}